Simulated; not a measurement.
{"material": "amorphous HfAl₂O₅", "defect": "N in place of O", "method": "These results are calculated by density functional theory, in the hybrid HSE06 unless a key names another functional. The film is modelled by 6 periodic cells, with no surface, which were chosen from 8 for a low energy and a wide gap. First the learned potential PET-MAD-S 1.6 quenched them from the melt at about 70 K/ps, with springs to keep hot anions from pairing. r²SCAN then aged each by keeping whichever of over 100 local disturbances lowered it, and r²SCAN+rVV10 relaxed it to zero stress. Plain r²SCAN then relaxed its atoms once more. Each site is a random O atom of a cell. The film only relaxes about the defect, and isn't melted or annealed with it, so an impurity that was there during growth may be bonded otherwise. Our plane-wave PAW DFT code relaxed each charge at fixed volume and spin, first in r²SCAN (500 eV) from distorted starts and from the neighbouring charges' structures, and then in HSE06 (450 eV) from the best of those, at the k-point (¼, ¼, ¼), with Γ too for the band edges. Spin–orbit coupling and zero-point motion are left out. Charged cells have Kumagai and Oba's correction, and vertical levels that of Gake et al., both in our own code, with the film's dielectric constants from perturbation theory in r²SCAN, at Γ in one to three of its cells.", "known_error": "In our tests, mostly on vacancies, H and main-group guests in oxides and nitrides, a site's thermodynamic level in HSE06 moved by 0.05 eV in VASP at the same structures (root mean square), by 0.2 in a cell four times as large, and by 0.2 with 60% more starts, which moved a mean of six sites by 0.1. Most hardly moved, and a few by 1 eV or more. Those starts moved HSE06's vertical levels by 0.4 eV, and formation energies in both HSE06 and r²SCAN by 0.2, apart from two sites in Si₃N₄. Where we compared them, HSE06's gaps of such cells lay from about 1.5 eV under measured ones (SiO₂ and AlN) to about 1 over (Nb₂O₅), so whether a level near an edge is in a real film's gap isn't settled.", "check_against_measurements": "In HSE06, eleven vertical levels in amorphous oxides were 0.9 eV from measured absorption, photoemission and detrapping energies (root mean square), which misses our bar of 0.6, though an absorption also has the attraction that these leave out. The error in a change was 1.2 eV, against 2.1 for predicting none. HSE06's thermodynamic levels in two silicate glasses failed against redox potentials in melts: under 80% of pairs were in order, and changes were worse than predicting none. A melt compensates each charge and these cells don't, and the errors follow the defect's charge, by about 1 eV for each unit.", "definitions": "A level is the Fermi level at which two relaxed charges are equal in energy, whatever barrier lies between them. A vertical level keeps the atoms of its first charge, and has no attraction between electron and hole. Each method's edges are its own highest filled and lowest empty levels of the same cell with nothing added. They can be tail states, and they and the film's own traps can lie on the miscoordinated atoms that a fast quench leaves. U is the level at which a charge gains an electron less that at which it loses one. It is given only at sites where every carrier is on or beside the defect, so its mean needn't be the difference of the mean levels. A carrier counts as spread if under about half of it lies in a sphere of 15 atoms' volume. So small a cell can't hold a shallow, hydrogen-like state. A state with no unpaired electron is spin-restricted. Each method has its own state of each charge, which is the lowest that it found, except that one with a spread carrier has to be 0.7 eV lower to count, and one with a carrier trapped elsewhere 0.5 eV. Charges that weren't tried can be lower, as the film itself can trap further carriers. A bond is any contact within 0.45 Å of the covalent radii's sum that no third atom bridges at over 80°. Formation energies have the Fermi level at the method's own valence edge, and exchange atoms with N₂ molecules and O₂ molecules. They leave out what the glass itself gained, where undoing the defect shows a gain. An atom's spin or share is that in its Voronoi cell.", "charges_tried": ["+1", "0", "−1"], "site": "1 of 6", "place_angstrom": [2.85, 9.69, 1.76], "bonds_of_the_O_that_was_there_in_r2scan": "Al at 1.81, Hf at 2.06, Hf at 2.09 Å", "the_host_cells_atoms_by_number_of_bonds_in_r2scan": {"Al": {"4": 7, "5": 19, "6": 2}, "Hf": {"5": 1, "6": 4, "7": 8, "8": 1}, "O": {"2": 2, "3": 48, "4": 20}}, "structure_before_relaxing_made_from_the_r2scan_host": {"lattice_angstrom": [[10.701, 0.429, -0.087], [0.432, 10.55, 0.058], [-0.091, 0.06, 11.03]], "positions_angstrom": {"Al1": [8.18, 1.33, 3.96], "Al2": [1.84, 8.14, 5.42], "Al3": [6.03, 7.65, 1.26], "Al4": [7.5, 6.1, 3.25], "Al5": [4.05, 1.26, 1.24], "Al6": [1.04, 1.0, 4.58], "Al7": [5.02, 3.07, 10.17], "Al8": [5.67, 1.06, 7.17], "Al9": [3.54, 5.79, 11.49], "Al10": [9.41, 4.62, 0.32], "Al11": [4.93, 4.91, 3.36], "Al12": [7.87, 7.43, 9.69], "Al13": [9.04, 1.75, 6.68], "Al14": [6.92, 3.25, 7.72], "Al15": [5.75, 8.58, 8.24], "Al16": [3.57, 0.97, 8.9], "Al17": [7.53, 7.32, 6.59], "Al18": [1.52, 2.68, 6.97], "Al19": [4.56, 9.72, 5.93], "Al20": [3.55, 9.8, 3.42], "Al21": [8.38, 9.15, 2.15], "Al22": [6.75, 5.09, 10.49], "Al23": [5.56, 7.41, 4.66], "Al24": [1.27, 4.99, 5.55], "Al25": [7.17, 3.0, 2.05], "Al26": [10.53, 2.21, 2.16], "Al27": [9.54, 9.46, 4.95], "Al28": [5.02, 1.67, 4.08], "Hf29": [1.59, 10.29, 7.63], "Hf30": [3.28, 8.94, -0.15], "Hf31": [6.68, 10.73, 10.71], "Hf32": [8.6, 4.65, 5.59], "Hf33": [10.26, 10.85, 10.45], "Hf34": [10.01, 4.77, 8.39], "Hf35": [0.98, 8.99, 2.26], "Hf36": [10.34, 6.63, 2.71], "Hf37": [1.98, 3.88, 2.41], "Hf38": [4.54, 4.37, 6.23], "Hf39": [2.85, 7.07, 8.22], "Hf40": [10.35, 7.93, 7.48], "Hf41": [1.39, 2.87, 10.62], "Hf42": [0.49, 6.99, 10.68], "O43": [7.77, 4.12, 0.75], "O44": [2.21, -0.12, 9.38], "O45": [5.91, 6.91, 2.87], "O46": [2.28, 8.47, 3.8], "O47": [3.92, 5.57, 7.66], "O48": [8.78, 2.19, 2.43], "O49": [4.36, 7.45, 0.81], "O50": [1.09, 3.23, 8.57], "O51": [11.25, 6.41, 8.71], "O52": [6.91, 9.18, 9.52], "O53": [6.84, 9.27, 1.28], "O54": [7.34, 1.5, 7.35], "O55": [7.25, 6.62, 4.98], "O56": [9.96, 6.26, 0.68], "O57": [0.4, 1.39, 6.24], "O58": [4.9, 4.82, 10.82], "O59": [1.22, 8.4, 8.51], "O60": [2.63, 2.28, 1.32], "O61": [0.47, 9.01, 6.15], "O62": [5.11, 2.75, 7.21], "O63": [5.61, 2.14, 0.77], "O64": [2.95, 10.68, 4.95], "O65": [8.56, 2.8, 5.08], "O66": [6.7, 4.52, 6.45], "O67": [4.15, 0.7, 2.89], "O68": [4.6, 5.9, 4.83], "O69": [1.1, 2.42, 3.57], "O70": [1.18, 7.02, 1.69], "O71": [2.02, 4.62, 0.33], "O72": [8.42, 10.05, 3.61], "O73": [3.07, 8.68, 6.64], "O74": [6.48, 3.74, 9.33], "O75": [4.26, 8.16, 9.1], "O76": [5.04, 10.22, 7.71], "O77": [9.79, 9.53, 1.17], "O78": [8.03, 0.95, 10.65], "O79": [5.19, 0.65, 5.5], "O80": [3.66, 5.06, 2.17], "O81": [6.91, 6.78, 0.01], "O82": [4.58, 10.53, 11.15], "O83": [8.78, 3.42, 7.53], "O84": [1.17, 5.21, 3.82], "O85": [10.11, 3.74, 10.13], "O86": [3.32, 2.5, 9.88], "O87": [9.06, 6.25, 7.04], "O88": [5.36, 1.34, 9.22], "O89": [10.69, 4.52, 6.23], "O90": [0.11, 0.19, 3.27], "O91": [10.96, 1.52, 0.46], "O92": [6.58, 1.87, 3.36], "O93": [1.4, 6.61, 6.29], "O94": [8.47, 5.59, 9.7], "O95": [8.94, 0.54, 5.42], "O96": [8.76, 8.59, 6.32], "O97": [2.52, 6.86, 10.29], "O98": [2.57, 1.3, 7.43], "O99": [10.47, 8.35, 3.78], "O100": [6.9, 7.16, 8.23], "O101": [4.43, 3.36, 4.22], "O102": [6.62, 4.52, 2.99], "O103": [9.51, 8.24, 9.44], "O104": [2.5, 3.84, 6.05], "O105": [8.4, 7.4, 2.43], "O106": [5.84, 8.25, 6.37], "O107": [10.1, 0.73, 8.36], "O108": [1.08, 8.97, 11.05], "O109": [10.76, 3.94, 1.51], "O110": [9.09, 5.32, 3.73], "O111": [4.79, 8.92, 4.29], "N112": [2.85, 9.69, 1.76]}}, "gap_in_hse06_ev": 5.98, "gap_in_r2scan_ev": 4.72, "levels": [{"charges": "+1/0", "above_valence_edge_in_hse06_ev": 1.79, "below_conduction_edge_in_hse06_ev": 4.19, "above_valence_edge_in_r2scan_ev": 0.7}, {"charges": "0/−1", "above_valence_edge_in_hse06_ev": 1.73, "below_conduction_edge_in_hse06_ev": 4.25, "above_valence_edge_in_r2scan_ev": 0.94}, {"charges": "+1/−1", "above_valence_edge_in_hse06_ev": 1.76, "below_conduction_edge_in_hse06_ev": 4.22, "above_valence_edge_in_r2scan_ev": 0.82}], "vertical_levels": [{"from_charge": "0", "to_charge": "+1", "above_valence_edge_in_hse06_ev": -0.13, "below_conduction_edge_in_hse06_ev": 6.11, "notes_on_hse06": ["Here it lies within the valence band."]}, {"from_charge": "0", "to_charge": "−1", "above_valence_edge_in_hse06_ev": 3.62, "below_conduction_edge_in_hse06_ev": 2.36}, {"from_charge": "−1", "to_charge": "0", "above_valence_edge_in_hse06_ev": 0.15, "below_conduction_edge_in_hse06_ev": 5.83}], "u_by_charge_in_hse06_ev": {"0": -0.05}, "states_in_hse06": [{"charge": "+1", "unpaired_electrons": 0, "carriers": "on or beside the defect", "lowest_of_the_charges_tried_at_fermi_levels": "below 1.76 eV", "formation_energy_in_hse06_ev": 3.74, "formation_energy_in_r2scan_ev": 4.75, "correction_included_in_hse06_ev": 0.11, "bonds_of_the_added_N": "O at 1.49, Al at 1.88, Hf at 2.19, Hf at 2.22 Å", "new_bonds_between_anions": ["O82–N112 at 1.49 Å"], "other_minima": [{"uncorrected_energy_over_this_in_hse06_ev": 0.62, "unpaired_electrons": 2}], "unpaired_electrons_tried_in_either_method": [0, 2], "starts": {"HSE06": 2, "r²SCAN": 14}, "largest_force_ev_per_angstrom": 0.031, "relaxed_positions_of_atoms_that_moved_over_0.15_angstrom": {"Al2": [1.64, 8.13, 5.24], "Al5": [3.94, 1.36, 1.37], "Al13": [9.05, 1.54, 7.03], "Al16": [3.51, 1.06, 8.79], "Al25": [7.5, 3.22, 2.39], "Hf29": [1.7, 10.24, 7.5], "Hf30": [3.21, 8.72, -0.4], "Hf35": [1.14, 9.09, 2.14], "Hf39": [2.78, 7.01, 8.04], "O48": [8.95, 2.18, 2.52], "O49": [4.41, 7.37, 0.65], "O52": [6.72, 9.17, 9.65], "O54": [7.32, 1.42, 7.53], "O63": [5.4, 1.91, 0.61], "O65": [8.22, 2.96, 4.81], "O67": [4.1, 0.84, 2.99], "O74": [6.51, 3.62, 9.42], "O75": [4.19, 8.1, 8.95], "O82": [3.97, 10.4, 11.68], "O88": [5.22, 1.21, 9.28], "O90": [0.31, 0.21, 3.24], "O92": [6.62, 1.86, 3.17], "O95": [8.91, 0.68, 5.5], "O99": [10.63, 8.41, 3.95], "O101": [4.57, 3.4, 4.27], "O102": [6.68, 4.65, 3.07], "O105": [8.45, 7.55, 2.52], "N112": [3.2, 9.62, 1.63]}}, {"charge": "0", "unpaired_electrons": 1, "carriers": "on or beside the defect", "formation_energy_in_hse06_ev": 5.53, "formation_energy_in_r2scan_ev": 5.45, "bonds_of_the_added_N": "Al at 1.85, Hf at 2.12, Hf at 2.13 Å", "atoms_with_most_spin": [{"atom": "N112", "spin": 0.83}], "other_minima": [{"uncorrected_energy_over_this_in_hse06_ev": 0.16, "unpaired_electrons": 1}], "unpaired_electrons_tried_in_either_method": [1], "starts": {"HSE06": 2, "r²SCAN": 16}, "largest_force_ev_per_angstrom": 0.044}, {"charge": "−1", "unpaired_electrons": 0, "lowest_of_the_charges_tried_at_fermi_levels": "above 1.76 eV", "formation_energy_in_hse06_ev": 7.27, "formation_energy_in_r2scan_ev": 6.39, "correction_included_in_hse06_ev": 0.1, "bonds_of_the_added_N": "Al at 1.84, Al at 1.88, Hf at 2.08, Hf at 2.12 Å", "unpaired_electrons_tried_in_either_method": [0], "starts": {"HSE06": 1, "r²SCAN": 7}, "largest_force_ev_per_angstrom": 0.029, "relaxed_positions_of_atoms_that_moved_over_0.15_angstrom": {"Al5": [3.44, 0.74, 1.37], "Al16": [3.58, 0.93, 9.07], "O63": [5.92, 2.17, 0.7], "O82": [4.52, 10.59, 10.99]}}]}